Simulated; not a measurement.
{"formula": "Rb5I4Br", "space_group": "Immm", "property": "relaxed structure and formation energy", "method": {"name": "r²SCAN+rVV10", "program": "our DFT code"}, "notes": ["A learned potential took the relaxation's first steps, and DFT finished it. No distortion of lower symmetry was looked for, except any that an order of spins or orbitals brings, so the crystal may be unstable against one.", "The values with spin–orbit coupling rest on a further run, with no atom moved. All the others leave it out. In our tests on six compounds, our DFT code and VASP differed by 0.01 eV per atom on average in the coupling's effect on the formation energy.", "The hull is built from a list of measured and predicted phases of these elements, in the same method. Most of those were relaxed by a learned potential and then loosely by DFT, which in a few left the potential's cell as it was.", "A label such as Rb1 counts that element's sites, in the structure's order.", "The formation energy is relative to bcc Rb, solid I₂ and solid Br₂.", "Our list of phases has no other structure of this formula, so none was compared.", "The gap of a halide in r²SCAN+rVV10 is typically 25 to 35% too narrow, by our tests.", "With spin–orbit coupling a gap in r²SCAN+rVV10 is usually too narrow, so it needn't be nearer the real one than the gap without."], "structure": {"cell": {"a": 5.09, "b": 7.226, "c": 25.522}, "sites": [["Rb", "2a", 0, 0, 0], ["Rb", "4i", 0, 0, 0.2022], ["Rb", "4i", 0, 0, 0.4078], ["I", "4j", 0.5, 0, 0.1001], ["I", "4j", 0.5, 0, 0.3043], ["Br", "2d", 0.5, 0, 0.5]], "relaxed_in": "r²SCAN+rVV10", "before_relaxation": {"source": "a calculated one from the Alexandria database", "space_group": "Immm", "cell": {"a": 5.168, "b": 7.393, "c": 26.281}, "sites": [["Rb", "2a", 0, 0, 0], ["Rb", "4i", 0, 0, 0.2012], ["Rb", "4i", 0, 0, 0.4074], ["I", "4j", 0.5, 0, 0.0996], ["I", "4j", 0.5, 0, 0.3032], ["Br", "2d", 0.5, 0, 0.5]]}}, "values": {"formation_energy_eV_per_atom": -1.76, "energy_above_hull_meV_per_atom": 5, "cohesive_energy_eV_per_atom": 2.9, "band_gap_eV": 4.4, "gap_is_direct": true, "least_direct_gap_eV": 4.4, "density_g_per_cm3": 3.59, "volume_Å3_per_atom": 46.94, "magnetic_order": "none", "formation_energy_with_spin_orbit_eV_per_atom": -1.748, "band_gap_with_spin_orbit_eV": 4.1, "least_direct_gap_with_spin_orbit_eV": 4.1, "dimensions_of_bonding": 3, "is_polar": false, "nearest_neighbours_Å": {"Rb–Br": 3.47, "Rb–I": 3.61}, "neighbours": {"Rb1": "4 I at 3.61 Å and 2 Br at 3.61 Å [RbI₄Br₂ octahedron]", "Rb2": "6 I (2 at 3.62 and 4 at 3.64 Å) [RbI₆ octahedron]", "Rb3": "2 Br at 3.47 Å and 4 I (2 at 3.62 and 2 at 3.67 Å) [RbBr₂I₄ octahedron, angles 88 to 94°]", "I1": "6 Rb (2 at 3.61, 2 at 3.62 and 2 at 3.64 Å)", "I2": "6 Rb (2 at 3.62, 2 at 3.64 and 2 at 3.67 Å)", "Br": "6 Rb (4 at 3.47 and 2 at 3.61 Å)"}, "lowest_mixture_of_other_formulas": [{"formula": "RbI", "space_group": "Fm-3m", "share_of_atoms": 0.8, "formation_energy_eV_per_atom": -1.71, "structure_is_from": "the Materials Project"}, {"formula": "RbBr", "space_group": "Pm-3m", "share_of_atoms": 0.2, "formation_energy_eV_per_atom": -1.985, "structure_is_from": "the Materials Project"}], "energy_above_that_mixture_meV_per_atom": 5}, "notes_on_the_results": {"notes": ["The RbBr in the mixture lies 3 meV per atom below its usual form, which is in space group Fm-3m (COD 9009737).", "The relaxed crystal is itself among the listed phases, one from Alexandria.", "No moments survive from a start with parallel spins.", "The band gap is direct, at Γ."], "on_the_method": {"known_error": "On compounds with a large volume per atom in our tests, it missed measured formation enthalpies by 0.06 eV per atom and volumes by 1.7% on average. Its competing phases and elements may have used any of our builds. Put on one zero, their energies agreed within 0.13 meV per atom in nine of ten, but about one magnetic run in fifty ended in another state."}}, "run_times": {"relaxation_and_ground_state": ["The learned potential PET-MAD, first guess at the structure, which DFT may not use (10 atoms): 9 s on 4 vCPUs (AMD EPYC).", "Our DFT code, r²SCAN+rVV10 single point, 2 runs (10 atoms): 10 s (15 k-points) and 25 s (25 k-points, spin-polarised) on 4 vCPUs (Intel Xeon).", "Our DFT code, r²SCAN+rVV10 relaxation (10 atoms, 25 k-points, 5 steps): 24 s on 4 vCPUs (Intel Xeon).", "Our DFT code, r²SCAN+rVV10 relaxation (10 atoms, 80 k-points, 2 steps): 11 s on 16 vCPUs (Intel Xeon).", "Our DFT code, r²SCAN+rVV10 single point with band energies (10 atoms, 25 k-points, bands at 36 k-points): 9 s on 16 vCPUs (Intel Xeon).", "Our DFT code, r²SCAN+rVV10 single point with band energies (10 atoms, 25 k-points, bands at 4 k-points): 10 s on 4 vCPUs (Intel Xeon).", "Our DFT code, r²SCAN+rVV10+SOC single point with band energies, 2 runs (10 atoms, 15 k-points): 12 s (bands at 8 k-points) and 16 s (with a search for the band edges over many further k-points) on 16 vCPUs (Intel Xeon).", "Together these used 18 vCPU-minutes."]}}